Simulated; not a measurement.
{"subject": "Diffusion of one Hf adatom at a close-packed step of Ni(100)", "series": ["Adatoms at a close-packed step of Ni(100), in which the adatom changes", "Hf adatoms at a close-packed step of metals' fcc (100) faces, in which the substrate's metal changes"], "substrate": "The cell has Ni₈₀ and one adatom, in 10.05 × 11.51 Å at 84°, and is 23.3 Å high. It was cut from the fcc crystal (a = 3.554 Å in RPBE), with close-packed rows along x, and its lowest 40 atoms are held. The slab is the vicinal (9 1 1) face, whose straight steps have no kinks and lie only four or five rows apart. In RPBE the slab's moments of over 0.3 μB are all parallel. The clean slab was relaxed in each semilocal method, also from one random shake, which found nothing lower by over 0.02 eV. No other reconstruction was tried, whatever the real face does.", "method": {"RPBE": "Plane-wave PAW in the DFT code, with a cutoff of 420 eV (the middle of a smooth one), 3 × 3 k-points centred on Γ, Gaussian smearing of 0.15 eV extrapolated to zero, and a dipole correction. Spin is collinear, with a free moment. Each site and saddle is converged to 0.03 eV/Å on DFT's own forces, and each saddle's DFT curvature along its path is negative or nearly zero, unless a doubt says otherwise. Forces had an SCF tolerance of 1e-6 eV an atom, which is looser than the default. Each energy had the default, and the program's search for lower electronic states. In a magnetic slab that search keeps the order of the slab's moments.", "r²SCAN+rVV10": "Converged in the same way at its own lattice constant (-2.5%), with a cutoff of 510 eV. Its points began at RPBE's, and it had no search of its own for other sites or paths.", "search": "The learned potential PET-OMat-S v1.0.0, corrected to this case's 35 RPBE points, proposed the structures. From 18 unlike places it found 4 sites and traced 6 paths between sites, and 1 exchange with one surface atom, of which DFT followed the lowest if it came within about 0.6 eV of the hops. Every energy here is DFT's, but which sites a saddle joins, and the stability of each point in other directions, rest on that corrected potential.", "left_out": "The energies have no zero-point or thermal part, and no spin–orbit coupling. The cell is neutral, and the surface has no defects but those named."}, "known_errors": ["Against 5 measured barriers along steps, r²SCAN+rVV10's median error is 35% (0.27 eV), and against 10 measured Ehrlich–Schwoebel barriers it is 0.15 eV (120% of their mean size), with 0.68 eV the worst. PBEsol's are 39% and 136%, and RPBE's 30% and 98%. Always guessing the median measured value would err by 18% and 0.05 eV (44%), so both miss our marks. It was noticed afterwards that one measured descent probably counts from a trap at the step's brink. Counted so, r²SCAN+rVV10's median error falls to 0.10 eV (85%), which still misses. Real steps have kinks, at which descent can be easier. On flat faces, mostly of metals, r²SCAN+rVV10's barriers have a median error of 26% against 87 measurements, which misses our mark of 20%.", "Against 26 measured adsorption energies of metal atoms, nearly all on metals, r²SCAN+rVV10's median error is 26% (0.53 eV; always guessing the measured median gives 15%), and it binds too strongly in 21. That misses our mark of 10%.", "A harder search from other starts, begun on another potential, was made for 7 random cases of this sort (1 slower one had not ended, and may do worse). It changed none of 27 barriers by over 0.03 eV, and 1 more had a value in only one of the searches. Rearranged structures are only met by chance, and it met one over 0.1 eV below the usual search's lowest in none of those cases.", "In 4 random cases at steps, one more layer with a finer k-mesh and more vacuum changed barriers by a mean of 0.02 eV (4% of their mean size) and at most 0.05 eV, and adsorption energies by a mean of 0.01 eV (1% or less of their mean size) and at most 0.01 eV. It changed one case's Ehrlich–Schwoebel barriers by more, from +0.09 to -0.06 eV by a hop, and from -0.07 to -0.16 by exchange. Wider terraces weren't tried. "], "meanings": "An adsorption energy is from the clean slab and the free atom, and is negative where the atom binds. The terrace's hop runs along the step, between the first and second rows behind the edge's own. A barrier for descending counts from the lowest site at the brink, or from the terrace's if the brink has none. An Ehrlich–Schwoebel barrier is the descent's saddle less that of the terrace's hop. In an exchange the adatom takes the place of an atom of the edge, and pushes it out to the step's foot. Exchange on the terrace and along the foot isn't covered, though on some (100) faces it is the terrace's easier move.", "doubts": ["Some of these results are doubtful; see the notes after them."], "energies_eV": {"barrier for hopping on the terrace": {"RPBE": 0.709, "r²SCAN+rVV10": 0.621}, "barrier for hopping along the step's foot": {"RPBE": 0.346, "r²SCAN+rVV10": 0.347}, "barrier for descending by a hop": {"RPBE": 1.415, "r²SCAN+rVV10": 1.503}, "Ehrlich–Schwoebel barrier, by a hop": {"RPBE": 0.887, "r²SCAN+rVV10": 1.198}, "barrier for descending by exchange": {"RPBE": 0.538, "r²SCAN+rVV10": 0.625}, "Ehrlich–Schwoebel barrier, by exchange": {"RPBE": 0.01, "r²SCAN+rVV10": 0.32}, "energy at the step's foot, from the terrace": {"RPBE": -0.614, "r²SCAN+rVV10": -0.623}, "adsorption energy at the step's foot": {"RPBE": -6.88, "r²SCAN+rVV10": -7.631}, "adsorption energy in the rearranged structure": {"RPBE": -7.009}}, "rates_per_second": {"about": "At 25, 100, 250 and 400 °C, for crossing one copy of that saddle from the site that its barrier counts from, by transition-state theory with no tunnelling or recrossing. Every method takes RPBE's prefactors, which treat the adatom alone, on a held slab, as a quantum harmonic oscillator. The prefactors haven't been checked against measurements, and an error of 0.1 eV in a barrier changes a rate 49-fold at 25 °C and 5.6-fold at 400 °C.", "hopping on the terrace": {"prefactor": "1.7e12, 1.7e12, 1.7e12, 1.7e12 (from vibrations of 2.3, 2.3 and 4.3 THz at the site, and 2.9 and 4.5 THz across the saddle)", "RPBE": "1.8e0, 4.6e2, 2.6e5, 8.5e6", "r²SCAN+rVV10": "5.5e1, 7.1e3, 1.8e6, 3.9e7"}, "hopping along the step's foot": {"prefactor": "1.9e12, 1.9e12, 1.9e12, 1.9e12 (from vibrations of 1.9, 2.5 and 4.1 THz at the site, and 2.4 and 4.3 THz across the saddle)", "RPBE": "2.6e6, 3.9e7, 8.6e8, 4.8e9", "r²SCAN+rVV10": "2.5e6, 3.8e7, 8.4e8, 4.7e9"}, "descending by a hop": {"prefactor": "1.7e12, 1.7e12, 1.7e12, 1.7e12 (from vibrations of 2.2, 2.3 and 4.2 THz at the site, and 2.9 and 4.4 THz across the saddle)", "RPBE": "2.0e-12, 1.3e-7, 4.0e-2, 4.3e1", "r²SCAN+rVV10": "6.7e-14, 8.5e-9, 5.6e-3, 9.5e0"}, "descending by exchange": {"prefactor": "1.7e12, 1.7e12, 1.7e12, 1.7e12 (assumed to be that for hopping on the terrace, so these rates may be tenfold off or more)", "RPBE": "1.4e3, 9.4e4, 1.1e7, 1.6e8", "r²SCAN+rVV10": "4.7e1, 6.3e3, 1.6e6, 3.6e7"}}, "sites_and_saddles_in_RPBE": {"terrace site": {"nearest_neighbours_A": "1 Ni at 2.42, 3 Ni at 2.43", "distance_beyond_the_edge's_row_A": -3.71, "height_over_the_edge's_row_A": 1.72, "most_displaced_atom_of_the_slab": "Ni, by 0.06 Å", "adatom's_Bader_charge_e": 1.1, "adatom's_Hirshfeld_moment_muB_along_the_top_layer's": -0.23, "change_in_the_work_function_eV": -0.82, "atoms_around_the_adatom_A": "Hf 0.00 0.00 0.00; Ni 1.27 1.50 -1.41; Ni 1.27 -1.02 -1.79; Ni -1.29 1.50 -1.41; Ni -1.29 -1.02 -1.79; Ni -0.01 0.51 -3.33"}, "saddle on the terrace": {"energy_over_the_terrace_site_eV": 0.709, "nearest_neighbours_A": "1 Ni at 2.25, 1 Ni at 2.26", "distance_beyond_the_edge's_row_A": -3.71, "height_over_the_edge's_row_A": 1.72, "most_displaced_atom_of_the_slab": "Ni, by 0.20 Å", "adatom's_Bader_charge_e": 1.09, "adatom's_Hirshfeld_moment_muB_along_the_top_layer's": -0.26, "change_in_the_work_function_eV": -0.76, "adatom's_rough_share_of_the_motion_along_the_path": 0.95, "atoms_around_the_adatom_A": "Hf 0.00 0.00 0.00; Ni 0.00 -1.14 -1.95; Ni 0.00 1.67 -1.52; Ni 2.45 1.45 -1.39; Ni -2.45 -0.98 -1.76; Ni -2.45 1.46 -1.39; Ni 2.45 -0.99 -1.76; Ni -1.27 0.51 -3.35; Ni 1.27 0.51 -3.35; Ni 0.00 -3.52 -2.24; Ni 0.00 4.01 -1.14"}, "site at the brink": {"energy_over_the_terrace_site_eV": 0.18, "nearest_neighbours_A": "2 Ni at 2.41, 2 Ni at 2.45", "distance_beyond_the_edge's_row_A": -1.25, "height_over_the_edge's_row_A": 1.71, "most_displaced_atom_of_the_slab": "Ni, by 0.06 Å", "adatom's_Bader_charge_e": 1.08, "adatom's_Hirshfeld_moment_muB_along_the_top_layer's": -0.25, "change_in_the_work_function_eV": -0.86, "atoms_around_the_adatom_A": "Hf 0.00 0.00 0.00; Ni -1.28 -0.99 -1.79; Ni 1.28 -0.99 -1.79; Ni -1.27 1.50 -1.46; Ni 1.27 1.50 -1.46; Ni 0.00 0.54 -3.34; Ni 0.00 -1.94 -3.72"}, "saddle of the descent by a hop": {"energy_over_the_terrace_site_eV": 1.596, "nearest_neighbours_A": "2 Ni at 2.24", "distance_beyond_the_edge's_row_A": 0.61, "height_over_the_edge's_row_A": 1.64, "most_displaced_atom_of_the_slab": "Ni, by 0.12 Å", "adatom's_Bader_charge_e": 0.94, "adatom's_Hirshfeld_moment_muB_along_the_top_layer's": -0.24, "change_in_the_work_function_eV": -0.9, "adatom's_rough_share_of_the_motion_along_the_path": 0.91, "atoms_around_the_adatom_A": "Hf 0.00 0.00 0.00; Ni -1.37 -0.36 -1.73; Ni 1.37 -0.36 -1.73; Ni 0.00 1.25 -3.02; Ni -1.25 -2.79 -2.02; Ni 1.25 -2.79 -2.02; Ni 0.00 -1.31 -3.57; Ni -3.79 -0.34 -1.71; Ni 3.79 -0.34 -1.71"}, "saddle of the descent by exchange": {"energy_over_the_terrace_site_eV": 0.718, "nearest_neighbours_A": "1 Ni at 2.31, 1 Ni at 2.32, 1 Ni at 2.52, 1 Ni at 2.65", "distance_beyond_the_edge's_row_A": -0.98, "height_over_the_edge's_row_A": 1.35, "most_displaced_atom_of_the_slab": "Ni, by 0.93 Å, with its neighbours 1 Hf at 2.32 Å", "adatom's_Bader_charge_e": 1.18, "adatom's_Hirshfeld_moment_muB_along_the_top_layer's": -0.22, "change_in_the_work_function_eV": -0.66, "adatom's_rough_share_of_the_motion_along_the_path": 0.39, "atoms_around_the_adatom_A": "Hf 0.00 0.00 0.00; Ni -0.71 -1.53 -1.58; Ni -0.66 2.05 -0.85; Ni 1.87 1.25 -1.12; Ni 1.83 -1.25 -1.45; Ni 0.58 0.24 -2.94; Ni -3.04 1.23 -1.13; Ni -1.86 0.25 -2.96; Ni -3.15 -1.24 -1.50; Ni 0.66 2.76 -2.68; Ni 0.63 -2.27 -3.43"}, "site at the step's foot": {"energy_over_the_terrace_site_eV": -0.614, "nearest_neighbours_A": "1 Ni at 2.46, 1 Ni at 2.47, 1 Ni at 2.51, 1 Ni at 2.53, 1 Ni at 2.54", "distance_beyond_the_edge's_row_A": 2.54, "height_over_the_edge's_row_A": 0.09, "most_displaced_atom_of_the_slab": "Ni, by 0.06 Å", "adatom's_Bader_charge_e": 1.23, "adatom's_Hirshfeld_moment_muB_along_the_top_layer's": -0.24, "change_in_the_work_function_eV": -0.52, "atoms_around_the_adatom_A": "Hf 0.00 0.00 0.00; Ni 1.27 -0.93 -1.89; Ni -1.31 -0.93 -1.88; Ni 1.25 1.55 -1.54; Ni -1.28 1.55 -1.53; Ni -0.02 -2.50 -0.44; Ni -0.02 0.56 -3.46; Ni 2.48 -2.48 -0.45; Ni -2.52 -2.48 -0.45"}, "saddle along the step's foot": {"energy_over_the_terrace_site_eV": -0.268, "nearest_neighbours_A": "1 Ni at 2.32, 1 Ni at 2.46, 2 Ni at 2.56", "distance_beyond_the_edge's_row_A": 2.28, "height_over_the_edge's_row_A": 0.24, "most_displaced_atom_of_the_slab": "Ni, by 0.23 Å", "adatom's_Bader_charge_e": 1.22, "adatom's_Hirshfeld_moment_muB_along_the_top_layer's": -0.25, "change_in_the_work_function_eV": -0.48, "adatom's_rough_share_of_the_motion_along_the_path": 0.9, "atoms_around_the_adatom_A": "Hf 0.00 0.00 0.00; Ni 0.00 -0.70 -2.21; Ni 0.00 1.81 -1.67; Ni 1.25 -2.17 -0.54; Ni -1.25 -2.17 -0.54; Ni 2.49 -0.60 -1.92; Ni -2.49 -0.60 -1.92; Ni 2.48 1.83 -1.65; Ni -2.48 1.83 -1.65; Ni 1.28 0.86 -3.60; Ni -1.28 0.86 -3.60; Ni 0.00 -3.18 -2.45"}, "rearranged structure": {"energy_over_the_terrace_site_eV": -0.744, "nearest_neighbours_A": "1 Ni at 2.55, 1 Ni at 2.57, 1 Ni at 2.60, 1 Ni at 2.61, 1 Ni at 2.62, 1 Ni at 2.63, 1 Ni at 2.65", "distance_beyond_the_edge's_row_A": 0.02, "height_over_the_edge's_row_A": 0.3, "most_displaced_atom_of_the_slab": "Ni, by 2.42 Å, with its neighbours 1 Ni at 2.36, 2 Ni at 2.48, 2 Ni at 2.49, 1 Ni at 2.51, 1 Ni at 2.53, 2 Ni at 2.56, 1 Ni at 2.59, 1 Hf at 2.61 Å", "adatom's_Bader_charge_e": 1.36, "adatom's_Hirshfeld_moment_muB_along_the_top_layer's": -0.27, "change_in_the_work_function_eV": -0.34, "atoms_around_the_adatom_A": "Hf 0.00 0.00 0.00; Ni -0.02 -2.48 -0.63; Ni 2.55 0.07 -0.28; Ni -2.59 0.05 -0.29; Ni 1.19 1.58 -1.71; Ni 1.22 -0.92 -2.13; Ni -1.27 -0.91 -2.12; Ni -1.28 1.60 -1.68; Ni 2.47 -2.38 -0.61; Ni 2.49 2.48 0.05; Ni -2.51 -2.39 -0.62; Ni -0.02 0.62 -3.68"}}, "clean_surface": {"work_function_eV": {"RPBE": 4.63, "r²SCAN+rVV10": 4.88}, "largest_Hirshfeld_moment_of_an_atom_muB": {"RPBE": 0.78, "r²SCAN+rVV10": 0.92}}, "free_atom": {"moment_muB": {"RPBE": 2.0, "r²SCAN+rVV10": 2.0}}, "notes_on_the_results": {"doubts": ["The search met a structure in which the atom has gone beneath the surface, or displaced or reacted with its atoms, and which is 0.13 eV lower in RPBE. So any barriers are those of a metastable adatom, and the barrier to that structure, which wasn't calculated, may be lower."]}, "run_times": ["r²SCAN+rVV10 relaxation of a bulk metal in the DFT code (1 atoms): 9 s on 8 vCPUs (AMD EPYC).", "r²SCAN+rVV10 relaxation of a clean slab (80 atoms): 1,338 s on 16 vCPUs (Intel Xeon).", "RPBE relaxation of a bulk metal in the DFT code (1 atoms): 8 s on 8 vCPUs (AMD EPYC).", "RPBE relaxation of a clean slab, 2 runs (80 atoms): 109 to 387 s each on 16 vCPUs (Intel Xeon 6975P-C).", "search for sites and paths on the learned potential PET-OMat-S v1.0.0 (81 atoms): 121 s on 8 vCPUs (Intel Xeon).", "RPBE single points that steer the search in the DFT code, 5 runs (81 atoms): 22 to 24 s each on one H100.", "search for sites and paths on the learned potential PET-OMat-S v1.0.0, corrected to the DFT points so far, 2 runs (81 atoms): 259 to 268 s each on 8 vCPUs (AMD EPYC, Intel Xeon).", "RPBE points that settle a minimum, and its search for lower states, in the DFT code, 4 runs (81 atoms): 32 to 46 s each on one H100.", "RPBE points that settle a saddle, and its search for lower states, in the DFT code, 4 runs (81 atoms): 45 to 102 s each on one H100.", "RPBE single point of a clean slab, with the search for lower states, in the DFT code (80 atoms): 491 s on 16 vCPUs (AMD EPYC 9755).", "RPBE states of a free atom in the DFT code (1 atoms): 27 s on 8 vCPUs (AMD EPYC).", "RPBE single points for the adatom's vibrations in the DFT code, 6 runs (81 atoms): 31 to 39 s each on one H100.", "r²SCAN+rVV10 single point of a clean slab, with the search for lower states, in the DFT code (80 atoms): 1,713 s on 16 vCPUs (Intel Xeon).", "r²SCAN+rVV10 states of a free atom in the DFT code (1 atoms): 101 s on 8 vCPUs (AMD EPYC).", "r²SCAN+rVV10 points that settle a minimum, and its search for lower states, in the DFT code, 3 runs (81 atoms): 57 to 74 s each on one H100.", "r²SCAN+rVV10 points that settle a saddle, and its search for lower states, in the DFT code, 4 runs (81 atoms): 80 to 118 s each on one H100."]}